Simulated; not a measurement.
{"formula": "ScAl3", "space_group": "P6_3/mmc", "property": "electric field gradients and quadrupole couplings", "method": {"name": "r²SCAN", "program": "dft", "known_error": "In our tests on 74 crystals, 83 quadrupole couplings of various elements lay typically 10% from the measured ones, and within 25% four times in five, though small ones can be far off."}, "notes": ["The gradients are for atoms at rest. Vzz is the tensor's principal value of largest size. A coupling is the size of eQVzz/h, for the isotope's tabulated quadrupole moment Q (Stone, IAEA, INDC(NDS)-0833, 2021)."], "caution": "Some of these results are doubtful; see the notes after them.", "structure": {"cell": {"a": 5.849, "c": 4.645}, "sites": [["Sc", "2c", "1/3", "2/3", 0.25], ["Al", "6h", 0.8425, 0.685, 0.25]], "relaxed_in": "r²SCAN", "starting_structure": "a calculated one from the Alexandria database"}, "values": {"sites": {"Sc": {"Vzz_1e21_V_per_m2": 1.32, "asymmetry": 0.0, "isotope": "45Sc", "quadrupole_coupling_size_MHz": 7.04, "highest_NQR_line_MHz": 1.51}, "Al": {"Vzz_1e21_V_per_m2": -0.68, "asymmetry": 0.15, "Vzz_axis": "at right angles to c (towards a neighbouring Sc)", "isotope": "27Al", "quadrupole_coupling_size_MHz": 2.42, "highest_NQR_line_MHz": 0.724}}}, "ground_state": {"method": "r²SCAN", "program": "dft", "energy_above_hull_meV_per_atom": 51, "magnetic_order": "none"}, "notes_on_the_results": {"notes": ["Among the atoms of Al, Vzz lies along 3 different directions.", "By Löwdin's projections, Al's p orbital along the axis of Vzz holds 0.79 electrons, and the two across it 0.73 each on average. These counts move charge from anions to cations, so they compare only between sites with like neighbours, and to about 0.03 electron. In our tests an imbalance of under 0.2 electron followed the gradient poorly.", "At Sc, a coarser mesh of k-points may change the gradient by up to a quarter, or by 0.04 × 10²¹ V/m² where it is small.", "The remaining notes are on the crystal's structure and ground state.", "The crystal lies 51 meV per atom above another structure of this formula, one from the Materials Project in space group Pm-3m."]}, "run_times": {"this_property": ["r²SCAN single point with electric field gradients (8 atoms, 3,528 k-points): 5 s on 16 vCPUs (AMD EPYC).", "r²SCAN single point with electric field gradients (8 atoms, 1,694 k-points): 8 s on 4 vCPUs (AMD EPYC).", "r²SCAN single point (8 atoms, 891 k-points): 8 s on 4 vCPUs (AMD EPYC).", "Together these used 2.4 vCPU-minutes."]}}